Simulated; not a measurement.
{"formula": "Ti(N3)Cl3", "space_group": "P-1", "property": "refractive index and optical absorption", "method": {"name": "r²SCAN+rVV10 by independent particles, moved to HSE06's gap, without excitons, local fields, phonons or spin–orbit coupling", "program": "dft", "known_error": "In our tests on 54 crystals with direct gaps over 1.2 eV, it missed the refractive index measured below the gap by 3% on average, while Abbe numbers were about a quarter too high, and absorption near the edge was often only half the measured."}, "notes": ["Local fields would lower the index and the absorption most for light polarised perpendicular to its chains.", "The onsets share the error of HSE06's gap. We have no test on such crystals, and in our tests on other compounds of early transition metals HSE06 was usually wider than the measured gap, mostly an edge of absorption, by 0.4 to 1.0 eV.", "Coordinates of k are in the reciprocal axes of the conventional cell.", "The remaining notes are on the crystal's structure and ground state.", "r²SCAN makes azides too stable beside N₂. So an azide can seem stable though the real one would release energy by giving off N₂.", "The gap in r²SCAN+rVV10 is typically 20 to 30% too narrow, by our tests."], "structure": {"cell": {"a": 5.783, "b": 6.569, "c": 7.461, "alpha": 87.66, "beta": 82.78, "gamma": 79.11}, "sites": [["Ti", "2i", 0.2184, 0.4309, 0.1362], ["N", "2i", 0.1102, 0.3852, 0.8783], ["N", "2i", 0.2136, 0.2529, 0.7697], ["N", "2i", 0.3107, 0.1323, 0.6702], ["Cl", "2i", 0.1189, 0.1445, 0.2554], ["Cl", "2i", 0.2617, 0.583, 0.3857], ["Cl", "2i", 0.3922, 0.7351, 0.9621]], "relaxed_in": "r²SCAN+rVV10", "starting_structure": "a measured one from the Crystallography Open Database"}, "values": {"refractive_index_at_long_wavelengths": 2.06, "electronic_permittivity": 4.26, "refractive_index_at_589_nm": 2.18, "refractive_index_at_589_nm_by_polarisation": {"at 32° from a": 1.99, "at 44° from b": 2.04, "at 46° from b": 2.47}, "birefringence_at_long_wavelengths": 0.419, "birefringence_at_589_nm": 0.478, "abbe_number": 12, "onset_of_direct_absorption_at_1_per_μm_eV": 3.62, "onset_above_band_gap_eV": 0.06, "onset_of_direct_absorption_at_10_per_μm_eV": 3.72, "direct_absorption_at_589_nm_per_μm": 0, "efficiency_of_an_ideal_solar_cell_0.5_μm_thick_by_direct_absorption_percent": 0.8}, "ground_state": {"method": "r²SCAN+rVV10", "program": "dft", "energy_above_hull_meV_per_atom": 268, "magnetic_order": "none"}, "notes_on_the_results": {"notes": ["Every transition is moved up by 0.99 eV, which makes the least direct gap 3.62 eV, as in HSE06. The band gap in HSE06 is 3.55 eV, and without phonons nothing is absorbed between the two.", "The transition across r²SCAN+rVV10's least direct gap, at a point near k = (0.11, 0.32, −0.22), is weak: its Kane energy 2|p|²/m is 0.04 eV, as a mean over polarisations. The first transition at that point whose mean Kane energy is 1 eV or more lies 2.10 eV higher.", "The polarisations' onsets lie close together: their spread, from where one reaches 1 per μm to where all do, is 0.02 eV.", "Up to 11 eV, the mean ε₂, smoothed, has peaks of 6.9 at 4.1 eV, 4.9 at 5.9 eV, 4.7 at 7.5 eV and 1.4 at 8.8 eV."]}, "run_times": {"this_property": ["HSE06 single point with band energies (14 atoms, 40 k-points, bands at 7 k-points): 30 s on 16 vCPUs (AMD EPYC).", "r²SCAN+rVV10 single point with independent-particle optics, 2 runs (14 atoms, 60 k-points): 15 s (1 k-point for the optics, 36 empty bands) and 94 s (64 empty bands) on 16 vCPUs (AMD EPYC).", "Together these used 37 vCPU-minutes."]}}